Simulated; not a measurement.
{"formula": "Na2LuMoO4(PO4)", "space_group": "Ibca", "property": "point defect", "of": {"defect": "Lu vacancy"}, "method": {"name": "r²SCAN supercell at one k-point, searched from several starting structures in PBEsol, corrected for its size, and set against HSE06's band edges", "program": "VASP 6.6.1, with our DFT code for the band edges and the permittivity, and pydefect 0.10.1 for the correction", "known_error": "This sort of defect wasn't checked systematically, but donors' levels deeper than 0.1 eV were 0.4 eV from measured ones on average, and anion vacancies' 0.6 eV, and localised holes were up to 0.8 eV too deep; formation energies were 0.5 eV off for Schottky and Frenkel pairs, nearly all in halides, and a like calculation of neutral oxygen vacancies was 0.8 eV off."}, "notes": ["Charges from +3 to −3 were calculated, in a supercell of 104 atoms whose images lie 11.3 Å apart. There, at one mean-value k-point, away from Γ, VASP relaxed 56 defect structures with PBEsol, and then, with r²SCAN, the best at each charge that the defect held. A relaxation stops, often at its first step in the second functional, once it is predicted to gain under 4 meV more in the first or 8 meV in the second, and that gain is counted. One that runs out of steps may have up to 50 meV left. The size correction (after Kumagai and Oba) uses a static permittivity of 6 to 26 by axis.", "The remaining notes are on the crystal's structure and ground state.", "In a wide-gap oxide of Ti, V, Nb, Ta, Mo or W, the gap in r²SCAN is typically 0 to 15% below the measured edge of absorption, by our tests."], "caution": "Some of these results are doubtful; see the notes after them.", "structure": {"cell": {"a": 6.772, "b": 11.962, "c": 17.936}, "sites": [["Na", "16f", 0.0077, 0.0588, 0.1536], ["Lu", "8d", 0.25, 0.3207, 0], ["Mo", "8e", 0, 0.25, 0.3239], ["P", "8d", 0.25, 0.0676, 0], ["O", "16f", 0.0387, 0.1296, 0.7701], ["O", "16f", 0.0728, 0.1482, 0.0069], ["O", "16f", 0.214, 0.2278, 0.3802], ["O", "16f", 0.2402, 0.009, 0.5684]], "relaxed_in": "r²SCAN", "starting_structure": "a calculated one from the Materials Project"}, "values": {"host_band_gap_eV": 5.71, "stable_charges": [2, 1, -2, -3], "further_charges_may_be_stable": true, "transition_levels": [{"charges": "+2/+1", "above_valence_band_eV": 1.04, "below_conduction_band_eV": 4.68}, {"charges": "+1/-2", "above_valence_band_eV": null, "below_conduction_band_eV": null}, {"charges": "-2/-3", "above_valence_band_eV": 3.03, "below_conduction_band_eV": 2.68, "kind": "hole localised at the defect"}], "formation_energy_with_fermi_level_at_valence_band_top_eV": {"+2": 2.28, "+1": 3.32, "0": 5.54, "-1": 7.42, "-2": 8.3, "-3": 11.34}, "formation_energy_with_fermi_level_in_mid_gap_eV": 2.59, "growth_for_these_energies": {"favours_the_defect": "most", "chemical_potentials_from_elements_at_0_K_eV": {"Lu": -9.27}, "in_equilibrium_with": ["the phases into which the crystal would decompose, in its place", "O₂ gas at 1000 K and 1 bar", "solid LuPO₄ from the Materials Project", "solid Na₂MoO₄ from the Materials Project", "solid Na₂Mo₂O₇ from the Materials Project", "solid Na₄P₂O₇ from the Materials Project"]}, "opposite_growth": {"chemical_potentials_from_elements_at_0_K_eV": {"Lu": -5.03}, "in_equilibrium_with": ["the phases into which the crystal would decompose, in its place", "solid LuPO₄ from the Materials Project", "solid Na₂MoO₄ from the Materials Project", "solid Lu₅Mo₂O₁₂ (structure by analogy)", "solid NaMo₄O₆ from the Materials Project", "solid Na₃Lu(PO₄)₂ (structure by analogy)"], "adds_to_formation_energy_eV": 4.24}, "unpaired_electrons": {"+2": 1, "+1": 2, "-2": 1, "-3": 0}, "capture_of_a_carrier": {"charge_before": -2, "captures": "electron", "zero_phonon_line_eV": 2.68, "relaxation_energy_eV": 1.18, "mean_phonon_energy_meV": 82, "huang_rhys_factor": 14.5, "classical_barrier_to_nonradiative_capture_eV": 0.47, "emission_peak_if_radiative_eV": 1.5, "emission_width_at_300_K_eV": 0.77}}, "ground_state": {"method": "r²SCAN", "program": "our DFT code", "energy_above_hull_meV_per_atom": 19, "magnetic_order": "none"}, "notes_on_the_results": {"notes": ["Aligned by the mean electrostatic potential, HSE06's valence-band top lies 0.80 eV below r²SCAN's, and its conduction-band bottom 0.37 eV above r²SCAN's, whose gap is 4.55 eV with the supercell's settings. Unless it is said below, a deep level stays put while those edges move, so its depth changes by that edge's shift.", "The level (+1/−2) isn't settled, since if the localised hole comes out too deep, it comes out too near the valence band. The crossing (+1/−3) doesn't depend on that, and lies 2.00 eV above the valence-band top. At the level (−2/−3) the hole is localised on a single O (one with 2 Na and 1 P neighbours). Its energy is taken from the orbital that it empties, in the distorted cell with that orbital filled, since r²SCAN would spread it out, and moves with the valence-band top from r²SCAN to HSE06.", "At a charge of −3, one Na atom nearby moves 1.2 Å towards the site, and then has 5 O at 2.21 to 2.69 Å, while 3 other Na atoms move 0.7 to 1.2 Å towards the site. At a charge of +1, with two unpaired electrons and 92% of the atoms' spin on two O, one Na atom nearby moves 1.2 Å towards the site, and then has 4 O at 2.37 to 2.52 Å, while 4 other Na atoms move 0.7 to 1.0 Å, and two O have formed a bond of 1.23 Å. At a charge of +2, with one unpaired electron and 86% of the atoms' spin on two O, one O atom nearby moves 1.4 Å, and then has 1 O at 1.22 Å, while 5 other O atoms move 0.8 to 1.2 Å. At a charge of −2 the defect has the localised hole. 66% of its orbital is on one O, with 25% on another O nearby. The first O's bond to P, of 1.50 Å, lengthens by 0.06 Å, and its 2 bonds to Na, of 2.21 Å, lengthen by 0.18 Å.", "At a charge of −1 it or the atoms near it can rearrange, but the best such structure that was found misses being stable by 0.78 eV where it comes nearest: one O atom nearby moves 1.8 Å towards the site, and then has 1 Mo at 1.72 Å, while one other O atom moves 1.5 Å, and two O have formed a bond of 1.46 Å.", "These energies put the crystal 19 meV per atom above its competing phases of other formulas, which is within the functional's error, so it is taken as level with them, which narrows the chemical potentials' range or fixes them.", "At a charge of −2 the defect can capture an electron from the conduction-band bottom, which frees 2.68 eV. The atoms then move, by 2.8 amu^½ Å in mass-weighted distance, and give 1.18 eV to phonons, so the emission peaks at 1.50 eV. Of that relaxation, 0.32 eV is the correction for the cell's size, mostly for the ions' polarisation beyond it. The motion and its forces are only those within the cell. By the forces that set off that motion, the phonons' mean energy is 82 meV, and so the Huang–Rhys factor is 14. That makes the band 0.73 eV wide at half its height in the cold, and 0.77 eV at 300 K. The two states' parabolas cross 0.47 eV up, which is the classical barrier to capture without light. Any error in HSE06's gap passes into these energies. Stiff modes rule the phonons' mean energy, so the Huang–Rhys factor is a lower bound. The electron is taken from its band's edge, though by this method it first traps itself in this crystal, by 1.40 eV, which would lower the zero-phonon line by as much. In our tests in GaN, this method's emission peaks were 0.15 to 0.9 eV too low.", "At a charge of +3, +1 and −1 at least one starting structure didn't settle, or rearranged the whole cell, and is left out. At a charge of −1 or above, the vacancy's holes can bond the anions around it in many ways. So further starting structures brought those anions together, or moved one towards the empty site. The most promising new structures, if any, were also relaxed in r²SCAN, and count where it finds them clearly lower. A still lower one isn't ruled out.", "With the Fermi level at the conduction-band bottom, Na on Lu's site and a distant vacancy of Na together cost 1.4 eV less, so there this vacancy may turn into such a pair. By this method a hole also traps itself in the perfect crystal, by 0.95 eV, so no more than the rest of its depth binds it to the defect.", "These numbers aren't settled, and are only for information. Counted from the valence-band top, the runs put the level (+1/−2) at 1.66 eV.", "O₂ is taken as no richer than at 1000 K and 1 bar, and all else is at 0 K. With the Fermi level less than 1.93 eV below the conduction-band bottom its energy is below zero, so it would form until it had pushed the Fermi level back.", "The size correction reaches 1.7 eV, so the energy at a charge of −3 is less sure. By this method, the last hole at a charge of +2 is bound hardly more deeply, if at all, than one that traps itself in the perfect crystal, which gains 0.95 eV with its self-interaction avoided. So it may belong or pass to the host, and that charge may not be stable. Each charge's spin was chosen at a k-point that splits degenerate levels, and in PBEsol unless another came close there, so a higher one may be the true one. Only the nearest neighbours are listed, so longer bonds may be left out. In such a compound of Mo, HSE06's gap may be too wide as well as too narrow, and the levels' depths err with it. The edges' error also passes into the formation energies of charged states, and of those with a shallow or localised carrier."]}, "run_times": {"this_property": ["Our DFT code, r²SCAN single point (52 atoms, 16 k-points): 37 s on 4 vCPUs (Intel Xeon).", "Our DFT code, HSE06 single point with band energies (52 atoms, 16 k-points, bands at 2 k-points): 4.6 min on 32 vCPUs (Intel Xeon).", "Our DFT code, r²SCAN single point with band energies (52 atoms, 45 k-points, bands at 4 k-points): 22 s on 16 vCPUs (Intel Xeon).", "Our DFT code, r²SCAN DFPT Γ-point phonons, permittivity and Born charges with their ground state (52 atoms, 16 k-points, further k-points of its own for the field's response): 9.2 min on 16 vCPUs (Intel Xeon).", "pydefect, finite-size charge corrections, 72 runs: 2 to 5 s each on 4 vCPUs, summing to 3.6 min.", "Its runs, timed or not, include those on the perfect crystal, and any on an element, but not those behind its hull of competing phases."]}}